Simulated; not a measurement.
{"formula": "Hf2Co2Pt", "space_group": "P4/mbm", "property": "electric field gradients and quadrupole couplings", "method": {"name": "r²SCAN", "program": "dft", "known_error": "These runs use the DFT code's usual PAW data, as the ground state did."}, "notes": ["The gradients are for atoms at rest. Vzz is the tensor's principal value of largest size. A coupling is the size of eQVzz/h, for the isotope's tabulated quadrupole moment Q (Stone, IAEA, INDC(NDS)-0833, 2021).", "Spin–orbit coupling is left out, which can move the gradients at and beside Hf and Pt. In our tests it moved some heavy elements' by next to nothing, and Bi's in Bi₂Se₃ by over half.", "We haven't compared a gradient at Pt with measurement, so the known error doesn't cover it.", "The gradients are those of the magnetic state, whose order, uneven filling of the orbitals or slight distortion can give a site a gradient or an asymmetry that the structure's symmetry forbids. Where it makes a site's atoms differ, the largest is given. An NQR line leaves out the hyperfine field of that order, which would split it.", "The remaining notes are on the crystal's structure and ground state.", "r²SCAN puts the magnetic metals Cr, Fe and Co too low in energy beside many of their compounds, so one that has been made can seem unstable, most of all where that element is among its competing phases.", "r²SCAN can give a metal moments that are too large, or that the real one lacks, and can choose the wrong order."], "caution": "Some of these results are doubtful; see the notes after them.", "structure": {"cell": {"a": 6.854, "c": 3.291}, "sites": [["Hf", "4g", 0.1807, 0.6807, 0], ["Co", "4h", 0.3806, 0.8806, 0.5], ["Pt", "2b", 0, 0, 0.5]], "relaxed_in": "r²SCAN", "starting_structure": "a calculated one from the Alexandria database"}, "values": {"sites": {"Hf": {"Vzz_1e21_V_per_m2": 9.47, "asymmetry": 0.42, "isotope": "177Hf", "quadrupole_coupling_size_MHz": 772, "highest_NQR_line_MHz": 162}, "Co": {"Vzz_1e21_V_per_m2": 3.88, "asymmetry": 0.0, "isotope": "59Co", "quadrupole_coupling_size_MHz": 39.4, "highest_NQR_line_MHz": 8.44}, "Pt": {"Vzz_1e21_V_per_m2": 32.3, "asymmetry": 0.0, "Vzz_axis": "along c"}}}, "ground_state": {"method": "r²SCAN", "program": "dft", "energy_above_hull_meV_per_atom": 114, "magnetic_order": "ferromagnetic", "kind_of_order_is_decided_in_this_method": false}, "notes_on_the_results": {"notes": ["By Löwdin's projections in the DFT code, Pt's d orbitals hold 8.95 electrons, and dxy + dx²−y² − (dxz + dyz)/2 − dz² is −0.10, with z along the axis of Vzz. These counts move charge from anions to cations, so they compare only between sites with like neighbours, and to about 0.03 electron. A positive imbalance makes Vzz more positive, but uneven p orbitals, which aren't counted, often outweigh it.", "The gradient at Pt is what is left of large parts that cancel.", "At Hf and Co, a coarser mesh of k-points may change the gradient by up to a quarter, or by 0.04 × 10²¹ V/m² where it is small.", "The remaining notes are on the crystal's structure and ground state.", "The magnetic order is undecided, since the lowest states are too close to rank with confidence."]}, "run_times": {"this_property": ["r²SCAN single point with electric field gradients (10 atoms, 2,448 k-points, spin-polarised): 44 s on 16 vCPUs (AMD EPYC).", "r²SCAN single point with electric field gradients on a coarser k-mesh as a check (10 atoms, 1,176 k-points, spin-polarised): 47 s on 16 vCPUs (Intel Xeon).", "r²SCAN single point (10 atoms, 550 k-points, spin-polarised): 4.4 min on 4 vCPUs (Intel Xeon).", "Together these used 42 vCPU-minutes."]}}